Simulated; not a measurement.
{"formula": "ScTaO4", "space_group": "P2/c", "property": "doping limits", "method": {"name": "r²SCAN supercells of the charged native defects, at one k-point, corrected for their size, and set against HSE06's band edges, with the energies of some that come near setting a limit from a larger supercell of 240 atoms", "program": "VASP 6.6.1, with our DFT code for the band edges and the permittivity, and pydefect 0.10.1 for the correction", "known_error": "Where two crystals' limits differed by 0.75 eV or more, the one with the lower value had reached the higher measured carrier density in 26 of 26 p-type pairs, mostly against three oxides, and 36 of 47 n-type ones, and in wide gaps the limits can be too hopeful by 0.7 eV or more."}, "notes": ["The limits are from vacancies of Sc, Ta and O; interstitial Sc, Ta and O; the antisites O on Sc, O on Ta, Sc on O, Ta on O, Ta on Sc and Sc on Ta. Net charges are in brackets, with any spin. With its electrons paired, each is taken at its usual charges, or, if it has none, at growing charges of both signs, up to one that is too great for it, and beyond 4 only as far as its ions' full charges lead. Unpaired electrons are tried where one of those states has a level for them. A listed state needn't be the defect's stable one anywhere in the gap, and at a high charge may include carriers that the host traps beside it. The supercell has 96 atoms, and its images lie 11.2 Å apart. There, at one mean-value k-point, away from Γ, VASP relaxed 112 defect structures with PBEsol, and then, with r²SCAN, each defect's best at each charge that it held. A relaxation stops, often at its first step in the second functional, once it is predicted to gain under 4 meV more in the first or 8 meV in the second, and that gain is counted. One that runs out of steps may have up to 50 meV left. The size correction (after Kumagai and Oba) uses a static permittivity of 19 to 28 by axis.", "A limit is the Fermi level at which the first of these native defects costs nothing, and says nothing of whether a dopant dissolves or is shallow.", "The remaining notes are on the crystal's structure and ground state.", "In a wide-gap oxide of Ti, V, Nb, Ta, Mo or W, the gap in r²SCAN is typically 0 to 15% below the measured edge of absorption, by our tests."], "caution": "The crystal's structure or ground state is in some doubt; see the notes after the results.", "values": {"host_band_gap_eV": 5.8, "p_type_limit_above_valence_band_eV": 2.07, "n_type_limit_below_conduction_band_eV": 0.71, "growth_for_these_limits": "the best for each doping"}, "structure": {"cell": {"a": 4.806, "b": 5.69, "c": 5.111, "beta": 91.41}, "sites": [["Sc", "2e", 0, 0.177, 0.25], ["Ta", "2f", 0.5, 0.6777, 0.25], ["O", "4g", 0.2358, 0.1159, 0.5944], ["O", "4g", 0.2824, 0.3932, 0.0646]], "relaxed_in": "r²SCAN", "starting_structure": "a calculated one from the Materials Project"}, "ground_state": {"method": "r²SCAN", "program": "our DFT code", "energy_above_hull_meV_per_atom": 0, "magnetic_order": "none"}, "notes_on_the_results": {"notes": ["Aligned by the mean electrostatic potential, HSE06's valence-band top lies 0.70 eV below r²SCAN's, and its conduction-band bottom 0.45 eV above r²SCAN's, whose gap is 4.65 eV with the supercell's settings. These values leave out spin–orbit coupling, which hardly changes the ground state's gap. HSE06 can make a gap this wide too narrow, and both limits too hopeful. In our tests the limits were up to 0.7 eV too hopeful in main-group oxides and nitrides, and the gaps fell shortest in salts, while those of titanates and a tantalate were about right. The chemical potentials are bounded by the crystal's competing phases, calculated in our DFT code with r²SCAN at 0 K, and by O₂ at 1000 K and 1 bar, with free energies from CODATA and the NIST-JANAF tables. Any lower form of its own formula is ignored.", "With r²SCAN, VASP also relaxed the defects that come within 0.2 eV of setting a limit in a larger supercell, of 240 atoms whose images lie 15.4 Å apart, and corrected them likewise. That changed their energies by +0.02 eV for Ta on Sc (2+), +0.02 eV for Sc on Ta (2−) and +0.05 eV for the Sc vacancy (3−). The results include those changes, while the structures and the other defects' energies are the first cell's. The first cell alone gave a p-type limit of 2.08 eV and an n-type limit of 0.72 eV. In our tests, doubling the cell once more moved such defects' pinning levels by 0.03 eV on average, either way, and by 0.16 at most.", "p-type limit: 2.07 eV, counted from the valence-band top into the gap. With the Fermi level there, Ta on Sc (2+) costs nothing. This is in the growth that favours p-type doping most, with chemical potentials, counted from the elements at 0 K, of −7.99 eV for Sc, −8.49 eV for Ta and −1.10 eV for O, in equilibrium with O₂ gas at 1000 K and 1 bar and solid Sc₂O₃ from the Materials Project.", "In that growth, with the Fermi level at the valence-band top, the formation energies, in the order in which the donors would pin it, are −4.14 eV for Ta on Sc (2+), −6.75 eV for interstitial Ta (5+), −3.77 eV for interstitial Sc (3+), −2.15 eV for the O vacancy (2+), −5.79 eV for Ta on O (7+), −4.12 eV for Sc on O (5+), −3.22 eV for interstitial Ta (4+, spin 1/2), −3.79 eV for Ta on O (6+, spin 1/2), −1.52 eV for Sc on O (4+, spin 1/2), −1.38 eV for Ta on O (5+), 0.47 eV for interstitial Sc (2+, spin 1/2), 0.41 eV for Ta on Sc (+, spin 1/2), 1.70 eV for Ta on O (4+, spin 1/2), 1.61 eV for Sc on O (3+), 1.46 eV for the O vacancy (+, spin 1/2), 5.03 eV for Ta on O (3+, spin 1), 5.79 eV for Sc on O (2+, spin 1/2), 8.66 eV for Ta on O (2+, spin 1/2), 6.74 eV for O on Sc (+), 8.59 eV for O on Ta (+, spin 1), 10.13 eV for Sc on O (+, spin 1) and 12.59 eV for Ta on O (+). Ta on Sc (2+) has 6 O at 1.95 to 2.08 Å, where Sc had 6 O at 2.08 to 2.18 Å.", "n-type limit: 0.71 eV, counted from the conduction-band bottom into the gap. With the Fermi level there, Sc on Ta (2−) costs nothing. This is in the growth that favours n-type doping most, with chemical potentials, counted from the elements at 0 K, of −3.65 eV for Sc, −0.11 eV for Ta and −4.28 eV for O, in equilibrium with solid Ta₂O₅ (structure by analogy) and solid Ta₄O₅ (structure by analogy). The limit depends on how stable solid Ta₂O₅ and solid Ta₄O₅ really are, for which only a predicted structure was used.", "In that growth, with the Fermi level at the conduction-band bottom, the formation energies, in the order in which the acceptors would pin it, are −1.42 eV for Sc on Ta (2−), −2.00 eV for the Sc vacancy (3−), −1.31 eV for O on Sc (5−), −1.40 eV for O on Sc (6−, spin 1/2), −0.70 eV for interstitial O (3−, spin 1/2), −0.91 eV for the Ta vacancy (5−), −0.35 eV for interstitial O (2−), −0.94 eV for O on Ta (7−), 1.80 eV for O on Ta (6−, spin 1/2), 1.49 eV for O on Sc (4−, spin 1/2), 2.06 eV for Ta on O (4−, spin 1/2), 2.32 eV for Ta on O (3−), 4.71 eV for O on Ta (5−), 4.72 eV for Sc on O (4−, spin 1/2), 3.76 eV for O on Sc (3−), 3.12 eV for Ta on O (2−, spin 1/2), 5.02 eV for Sc on O (3−), 3.40 eV for the Sc vacancy (2−, spin 1/2), 7.09 eV for O on Ta (4−, spin 1/2), 5.59 eV for Sc on O (2−, spin 1/2), 3.18 eV for Sc on Ta (−, spin 1/2), 3.26 eV for interstitial O (−, spin 1/2), 9.83 eV for O on Ta (3−), 7.23 eV for O on Sc (2−, spin 1/2), 4.10 eV for Ta on O (−), 12.67 eV for O on Ta (2−, spin 1/2), 6.42 eV for Sc on O (−), 11.04 eV for O on Sc (−) and 16.87 eV for O on Ta (−, spin 1). For the Ta vacancy (4−) there is only a rough estimate from PBEsol, by which it would pin the Fermi level later. Sc on Ta (2−) has 6 O at 2.00 to 2.22 Å, where Ta had 6 O at 1.89 to 2.14 Å.", "O on Sc (3+), O on Sc (2+), O on Ta (3+) and O on Ta (2+) are left out, since each doesn't hold that charge here, and takes electrons from the valence band or from distant atoms. Whether a defect holds a charge was tested only in PBEsol or r²SCAN, so a state that is left out might be held with the Fermi level between r²SCAN's band edge and HSE06's. A hole or an electron in a wide orbital that is made of a band's own states is taken to move with that band's edge from r²SCAN to HSE06. The formation energies above include that change, which is 0.70 eV for the Sc vacancy (2−, spin 1/2).", "The remaining notes are on the crystal's structure and ground state.", "Learned potentials relaxed some other structures of this formula and put them higher, and DFT didn't calculate them, so one may still be lower."]}, "run_times": {"this_property": ["Our DFT code, r²SCAN single point (12 atoms, 72 k-points): 14 s on 4 vCPUs (AMD EPYC 7R43).", "Our DFT code, HSE06 single point with band energies (12 atoms, 40 k-points, bands at 13 k-points): 68 s on 16 vCPUs (AMD EPYC).", "Our DFT code, r²SCAN single point with band energies (12 atoms, 144 k-points, bands at 4 k-points): 10 s on 4 vCPUs (AMD EPYC).", "Our DFT code, r²SCAN DFPT Γ-point phonons, permittivity and Born charges with their ground state (12 atoms, 72 k-points, further k-points of its own for the field's response): 18 s on 16 vCPUs (AMD EPYC).", "pydefect, finite-size charge corrections, 174 runs: 1 to 4 s each on 4 vCPUs, summing to 6.1 min.", "Its runs, timed or not, include those on the perfect crystal, and any on an element, but not those behind its hull of competing phases."]}}